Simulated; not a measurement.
{"series": "Li in silicides, on a non-metal's site", "what_changes": "the host", "about": "These values are gathered from the members' own records, and the series may have further members that aren't given here. A pair of members is compared in the methods that have both. The methods disagree on it if two put it in opposite orders, each by more than any stated margin, and it's otherwise too close to tell if one is within that margin. Signs are counted likewise. A percentage is null where the mean size is within the margin. Agreement between methods doesn't show that they're right.", "quantities": [{"quantity": "the solution energy from the guest's element, with the replaced atom going to its own pure element, in eV", "methods_and_checks": [{"for": ["C49 TiSi₂ (Si site)", "TiSi (Si site)", "TiSi₂ (Si site)", "Ti₅Si₃ (Si site)", "CoSi₂ (Si site)", "NiSi (Si site)", "NiSi₂ (Si site)", "Ni₂Si (Si site)", "Ni₃Si (Si site)", "ZrSi₂ (Si site)", "NbSi₂ (Si site)", "MoSi₂ (Si site)", "Mo₃Si (Si site)", "CsCl-type RuSi (Si site)", "RhSi (Si site)", "Pd₂Si (Si site)", "TaSi₂ (Si site)", "WSi₂ (Si site)", "IrSi (Si site)"], "about": "Calculated in the DFT code at 0 K, at r²SCAN's structures, which began from a learned potential's search. The other methods are single points. These solution energies haven't been checked against measurements."}, {"for": ["VSi₂ (Si site)", "CoSi (Si site)"], "about": "The other methods are single points. These solution energies haven't been checked against measurements."}], "members": [{"member": "C49 TiSi₂ (Si site)", "r²SCAN": 0.03, "PBEsol": 0.37, "RPBE": 0.08, "optB86b-vdW": 0.16}, {"member": "TiSi (Si site)", "r²SCAN": 2.19, "PBEsol": 2.31, "RPBE": 1.98, "optB86b-vdW": 2.13}, {"member": "TiSi₂ (Si site)", "r²SCAN": 1.51, "PBEsol": 1.84, "RPBE": 1.41, "optB86b-vdW": 1.49}, {"member": "Ti₅Si₃ (Si site)", "r²SCAN": 3.6, "PBEsol": 3.69, "RPBE": 3.32, "optB86b-vdW": 3.5}, {"member": "VSi₂ (Si site)"}, {"member": "CoSi (Si site)"}, {"member": "CoSi₂ (Si site)", "r²SCAN": 1.6, "PBEsol": 1.7, "RPBE": 1.3, "optB86b-vdW": 1.32}, {"member": "NiSi (Si site)", "r²SCAN": 0.41, "PBEsol": 0.74, "RPBE": 0.36, "optB86b-vdW": 0.43}, {"member": "NiSi₂ (Si site)", "note": "Its own record lists a doubt.", "r²SCAN": -1.22, "PBEsol": -0.76, "RPBE": -0.78, "optB86b-vdW": -0.91}, {"member": "Ni₂Si (Si site)", "PBEsol": 1.16, "RPBE": 0.8, "optB86b-vdW": 0.86}, {"member": "Ni₃Si (Si site)", "r²SCAN": 1.97, "PBEsol": 2.32, "RPBE": 1.8, "optB86b-vdW": 1.95}, {"member": "ZrSi₂ (Si site)", "r²SCAN": 0.24, "PBEsol": 0.51, "RPBE": 0.32, "optB86b-vdW": 0.39}, {"member": "NbSi₂ (Si site)", "r²SCAN": 1.17, "PBEsol": 1.42, "RPBE": 1.11, "optB86b-vdW": 1.13}, {"member": "MoSi₂ (Si site)", "note": "Its own record lists a doubt.", "PBEsol": 1.15, "RPBE": 0.87, "optB86b-vdW": 0.86}, {"member": "Mo₃Si (Si site)", "r²SCAN": 2.11, "PBEsol": 2.22, "RPBE": 1.96, "optB86b-vdW": 1.97}, {"member": "CsCl-type RuSi (Si site)", "note": "Its own record lists a doubt.", "r²SCAN": -0.95, "PBEsol": -0.42, "optB86b-vdW": -0.7}, {"member": "RhSi (Si site)", "r²SCAN": 1.65, "PBEsol": 1.78, "RPBE": 1.51, "optB86b-vdW": 1.58}, {"member": "Pd₂Si (Si site)", "r²SCAN": 0.64, "PBEsol": 1.11, "RPBE": 0.52, "optB86b-vdW": 0.77}, {"member": "TaSi₂ (Si site)", "r²SCAN": 0.82, "PBEsol": 1.06, "RPBE": 0.74, "optB86b-vdW": 0.77}, {"member": "WSi₂ (Si site)", "note": "Its own record lists a doubt.", "PBEsol": 0.93, "RPBE": 0.63, "optB86b-vdW": 0.63}, {"member": "IrSi (Si site)", "r²SCAN": 1.91, "PBEsol": 1.99, "RPBE": 1.8, "optB86b-vdW": 1.86}]}, {"quantity": "the migration barrier of the guest and a vacancy as a pair, along the easiest direction, in eV", "methods_and_checks": [{"for": ["C49 TiSi₂ (Si site)", "TiSi (Si site)", "TiSi₂ (Si site)", "CoSi₂ (Si site)", "NiSi (Si site)", "NiSi₂ (Si site)", "ZrSi₂ (Si site)", "NbSi₂ (Si site)", "MoSi₂ (Si site)", "CsCl-type RuSi (Si site)", "RhSi (Si site)", "TaSi₂ (Si site)", "WSi₂ (Si site)", "IrSi (Si site)"], "about": "Calculated in the DFT code at 0 K, at r²SCAN's structures, which began from a learned potential's search. The other methods are single points. In compounds, activation energies were on average 51% off the measured ones, and 9 of 10 were too high. That misses our mark for the values."}, {"for": ["VSi₂ (Si site)", "CoSi (Si site)"], "about": "The other methods are single points. In compounds, activation energies were on average 51% off the measured ones, and 9 of 10 were too high. That misses our mark for the values."}], "members": [{"member": "C49 TiSi₂ (Si site)", "r²SCAN": 0.81, "PBEsol": 0.62, "optB86b-vdW": 0.61}, {"member": "TiSi (Si site)", "r²SCAN": 2.47, "PBEsol": 2.38, "RPBE": 2.33, "optB86b-vdW": 2.31}, {"member": "TiSi₂ (Si site)", "r²SCAN": 1.13, "PBEsol": 1.11, "RPBE": 1.03, "optB86b-vdW": 0.99}, {"member": "VSi₂ (Si site)"}, {"member": "CoSi (Si site)"}, {"member": "CoSi₂ (Si site)", "note": "A host atom's hop limits the path, and atoms can take wrong sites well under its top. Cycles with two host atoms on wrong sites weren't tried, so the barrier is an upper bound. Its own record lists a doubt.", "r²SCAN": 1.67, "PBEsol": 1.57, "RPBE": 1.42, "optB86b-vdW": 1.6}, {"member": "NiSi (Si site)", "r²SCAN": 1.15, "PBEsol": 1.15, "RPBE": 1.06, "optB86b-vdW": 1.12}, {"member": "NiSi₂ (Si site)", "note": "A host atom's hop limits the path, and atoms can take wrong sites well under its top. Cycles with two host atoms on wrong sites weren't tried, so the barrier is an upper bound. Its own record lists a doubt.", "r²SCAN": 1.46, "PBEsol": 1.32, "RPBE": 1.24, "optB86b-vdW": 1.24}, {"member": "ZrSi₂ (Si site)", "r²SCAN": 1.14, "PBEsol": 1.11, "RPBE": 1.07, "optB86b-vdW": 1.05}, {"member": "NbSi₂ (Si site)", "r²SCAN": 0.85, "PBEsol": 0.8, "RPBE": 0.74}, {"member": "MoSi₂ (Si site)", "note": "Its own record lists a doubt.", "r²SCAN": 0.45, "PBEsol": 0.43, "RPBE": 0.4, "optB86b-vdW": 0.34}, {"member": "CsCl-type RuSi (Si site)", "note": "Its own record lists a doubt.", "r²SCAN": 2.28, "PBEsol": 2.25, "RPBE": 2.1, "optB86b-vdW": 2.17}, {"member": "RhSi (Si site)", "r²SCAN": 0.74, "PBEsol": 0.71}, {"member": "TaSi₂ (Si site)", "note": "Its own record lists a doubt.", "r²SCAN": 0.7, "PBEsol": 0.7, "RPBE": 0.63, "optB86b-vdW": 0.59}, {"member": "WSi₂ (Si site)", "note": "Its own record lists a doubt.", "r²SCAN": 0.42, "PBEsol": 0.43, "RPBE": 0.38, "optB86b-vdW": 0.34}, {"member": "IrSi (Si site)", "r²SCAN": 0.83, "PBEsol": 0.81, "RPBE": 0.78, "optB86b-vdW": 0.78}]}, {"quantity": "the activation energy at a fixed concentration of vacancies, in eV", "methods_and_checks": [{"for": ["C49 TiSi₂ (Si site)", "TiSi (Si site)", "TiSi₂ (Si site)", "CoSi₂ (Si site)", "NiSi (Si site)", "NiSi₂ (Si site)", "ZrSi₂ (Si site)", "NbSi₂ (Si site)", "MoSi₂ (Si site)", "CsCl-type RuSi (Si site)", "RhSi (Si site)", "TaSi₂ (Si site)", "WSi₂ (Si site)", "IrSi (Si site)"], "about": "Calculated in the DFT code at 0 K, at r²SCAN's structures, which began from a learned potential's search. The other methods are single points. In compounds, activation energies were on average 51% off the measured ones, and 9 of 10 were too high. That misses our mark for the values."}, {"for": ["VSi₂ (Si site)", "CoSi (Si site)"], "about": "The other methods are single points. In compounds, activation energies were on average 51% off the measured ones, and 9 of 10 were too high. That misses our mark for the values."}], "members": [{"member": "C49 TiSi₂ (Si site)", "r²SCAN": 1.12, "PBEsol": 0.81, "RPBE": 0.9, "optB86b-vdW": 0.79}, {"member": "TiSi (Si site)", "r²SCAN": 2.5, "PBEsol": 2.42, "RPBE": 2.36, "optB86b-vdW": 2.34}, {"member": "TiSi₂ (Si site)", "r²SCAN": 0.63, "PBEsol": 0.64, "RPBE": 0.59, "optB86b-vdW": 0.56}, {"member": "VSi₂ (Si site)"}, {"member": "CoSi (Si site)"}, {"member": "CoSi₂ (Si site)", "note": "A host atom's hop limits the path, and atoms can take wrong sites well under its top. Cycles with two host atoms on wrong sites weren't tried, so the barrier is an upper bound. Its own record lists a doubt.", "r²SCAN": 1.53, "PBEsol": 1.45, "RPBE": 1.34, "optB86b-vdW": 1.51}, {"member": "NiSi (Si site)", "r²SCAN": 1.29, "PBEsol": 1.26, "RPBE": 1.22, "optB86b-vdW": 1.26}, {"member": "NiSi₂ (Si site)", "note": "A host atom's hop limits the path, and atoms can take wrong sites well under its top. Cycles with two host atoms on wrong sites weren't tried, so the barrier is an upper bound. Its own record lists a doubt.", "r²SCAN": 1.68, "PBEsol": 1.58, "RPBE": 1.49, "optB86b-vdW": 1.51}, {"member": "ZrSi₂ (Si site)", "r²SCAN": 1.44, "PBEsol": 1.33, "RPBE": 1.27, "optB86b-vdW": 1.24}, {"member": "NbSi₂ (Si site)", "r²SCAN": 0.74, "PBEsol": 0.76}, {"member": "MoSi₂ (Si site)", "note": "Its own record lists a doubt.", "r²SCAN": 1.11, "PBEsol": 1.02, "RPBE": 0.95, "optB86b-vdW": 0.93}, {"member": "CsCl-type RuSi (Si site)", "note": "Its own record lists a doubt.", "r²SCAN": 2.72, "PBEsol": 2.65, "RPBE": 2.41, "optB86b-vdW": 2.49}, {"member": "RhSi (Si site)", "r²SCAN": 0.54, "PBEsol": 0.58, "RPBE": 0.51, "optB86b-vdW": 0.53}, {"member": "TaSi₂ (Si site)", "note": "Its own record lists a doubt.", "r²SCAN": 0.82, "PBEsol": 0.82, "RPBE": 0.76, "optB86b-vdW": 0.72}, {"member": "WSi₂ (Si site)", "note": "Its own record lists a doubt.", "r²SCAN": 1.01, "PBEsol": 0.86, "RPBE": 0.8, "optB86b-vdW": 0.79}, {"member": "IrSi (Si site)", "r²SCAN": 0.64, "PBEsol": 0.72, "RPBE": 0.56, "optB86b-vdW": 0.61}]}, {"quantity": "the binding energy of the lowest pair of the guest and a vacancy, positive where they attract, in eV", "methods_and_checks": [{"for": ["C49 TiSi₂ (Si site)", "TiSi (Si site)", "TiSi₂ (Si site)", "CoSi₂ (Si site)", "NiSi (Si site)", "NiSi₂ (Si site)", "ZrSi₂ (Si site)", "NbSi₂ (Si site)", "MoSi₂ (Si site)", "CsCl-type RuSi (Si site)", "RhSi (Si site)", "TaSi₂ (Si site)", "WSi₂ (Si site)", "IrSi (Si site)"], "about": "Calculated in the DFT code at 0 K, at r²SCAN's structures, which began from a learned potential's search. The other methods are single points. In compounds, activation energies were on average 51% off the measured ones, and 9 of 10 were too high. That misses our mark for the values."}, {"for": ["VSi₂ (Si site)", "CoSi (Si site)"], "about": "The other methods are single points. In compounds, activation energies were on average 51% off the measured ones, and 9 of 10 were too high. That misses our mark for the values."}], "members": [{"member": "C49 TiSi₂ (Si site)", "r²SCAN": -0.31, "PBEsol": -0.19, "RPBE": -0.21, "optB86b-vdW": -0.18}, {"member": "TiSi (Si site)", "r²SCAN": -0.03, "PBEsol": -0.04, "RPBE": -0.03, "optB86b-vdW": -0.03}, {"member": "TiSi₂ (Si site)", "r²SCAN": 0.5, "PBEsol": 0.48, "RPBE": 0.43, "optB86b-vdW": 0.43}, {"member": "VSi₂ (Si site)"}, {"member": "CoSi (Si site)"}, {"member": "CoSi₂ (Si site)", "note": "A host atom's hop limits the path, and atoms can take wrong sites well under its top. Cycles with two host atoms on wrong sites weren't tried, so the barrier is an upper bound. Its own record lists a doubt.", "r²SCAN": 0.13, "PBEsol": 0.12, "RPBE": 0.08, "optB86b-vdW": 0.1}, {"member": "NiSi (Si site)", "r²SCAN": -0.14, "PBEsol": -0.1, "RPBE": -0.16, "optB86b-vdW": -0.13}, {"member": "NiSi₂ (Si site)", "note": "A host atom's hop limits the path, and atoms can take wrong sites well under its top. Cycles with two host atoms on wrong sites weren't tried, so the barrier is an upper bound. Its own record lists a doubt.", "r²SCAN": -0.22, "PBEsol": -0.25, "RPBE": -0.26, "optB86b-vdW": -0.27}, {"member": "ZrSi₂ (Si site)", "r²SCAN": -0.3, "PBEsol": -0.22, "RPBE": -0.2, "optB86b-vdW": -0.19}, {"member": "NbSi₂ (Si site)", "r²SCAN": 0.11, "PBEsol": 0.04, "RPBE": 0.05, "optB86b-vdW": 0.01}, {"member": "MoSi₂ (Si site)", "note": "Its own record lists a doubt.", "PBEsol": -0.59, "RPBE": -0.56, "optB86b-vdW": -0.59}, {"member": "CsCl-type RuSi (Si site)", "note": "Its own record lists a doubt.", "r²SCAN": -0.44, "PBEsol": -0.4, "RPBE": -0.31, "optB86b-vdW": -0.32}, {"member": "RhSi (Si site)", "r²SCAN": 0.2, "PBEsol": 0.12, "RPBE": 0.15, "optB86b-vdW": 0.16}, {"member": "TaSi₂ (Si site)", "note": "Its own record lists a doubt.", "r²SCAN": -0.12, "PBEsol": -0.12, "RPBE": -0.13, "optB86b-vdW": -0.13}, {"member": "WSi₂ (Si site)", "note": "Its own record lists a doubt.", "r²SCAN": -0.59, "PBEsol": -0.43, "RPBE": -0.42, "optB86b-vdW": -0.44}, {"member": "IrSi (Si site)", "r²SCAN": 0.2, "PBEsol": 0.1, "RPBE": 0.22, "optB86b-vdW": 0.17}]}]}